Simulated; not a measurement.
{"formula": "AgCNH2S2", "space_group": "I-42d", "property": "piezoelectric response", "method": {"name": "r²SCAN, from the Berry phases and stresses of strained cells, the Born charges and the vibrations at Γ, at 0 K", "program": "dft", "known_error": "In our tests of r²SCAN on three crystals like wurtzite, d₃₃ was 2 to 20% from the measured one, and a soft crystal's coefficients, or those whose electrons' and atoms' parts largely cancel, can be much further off."}, "notes": ["The H nuclei's zero-point motion is left out, and can change the response greatly where a hydrogen bond is short or a group of atoms turns easily.", "The coefficients are the independent ones of one domain, in Voigt's notation, with x along a and y in the plane of a and b. e is for a held strain, and d for a free crystal. Both change sign in the inverted crystal.", "The remaining notes are on the crystal's structure and ground state.", "r²SCAN puts Cu's and Ag's filled d levels too high, so such a compound's gap is typically 0.6 to 1.1 eV too narrow, and can close."], "caution": "Some of these results are doubtful; see the notes after them.", "structure": {"cell": {"a": 8.057, "c": 12.046}, "sites": [["Ag", "8c", 0, 0, 0.151], ["C", "8d", 0.369, 0.25, 0.125], ["N", "8d", 0.5327, 0.25, 0.125], ["H", "16e", 0.0975, 0.6558, 0.589], ["S", "16e", 0.1006, 0.734, 0.9509]], "relaxed_in": "r²SCAN", "starting_structure": "a calculated one from the Materials Project"}, "values": {"largest_longitudinal_e_C_per_m2": 0.09, "largest_longitudinal_d_pC_per_N": 2.4, "largest_shear_d_pC_per_N": 5.8, "size_of_hydrostatic_d_pC_per_N": 0.0, "largest_longitudinal_g_mV_m_per_N": 30.9, "largest_thickness_coupling_k2_percent": 0.1, "largest_shear_thickness_coupling_k2_percent": 0.7, "largest_clamped_film_e31f_C_per_m2": 0.1, "largest_harvesting_figure_GPa": 0.13, "e_C_per_m2": {"e14": -0.1, "e36": -0.02}, "d_pC_per_N": {"d14": -5.8, "d36": -0.8}, "elastic_constants_GPa": {"C11": 59.2, "C12": 27.0, "C13": 27.9, "C33": 35.7, "C44": 17.9, "C66": 23.5}}, "ground_state": {"method": "r²SCAN", "program": "dft", "energy_above_hull_meV_per_atom": 76, "magnetic_order": "none"}, "notes_on_the_results": {"notes": ["The longitudinal e is largest in size along (x, y, z) = (0.58, 0.58, 0.58), at −0.09 C/m². Of that, +0.24 comes from the electrons with the atoms held, and −0.33 from the atoms' shifts.", "A plate's most nearly longitudinal thickness vibration has a coupling k² of up to 0.1%, with the plate's normal along (x, y, z) = (0.55, 0.55, 0.64). Along it, the static permittivity with the cell held is 8.6, and the stiffness against stretching is 60 GPa. A shear thickness vibration's k² is up to 0.7%, with the normal along the lattice's [110]. Its motion is along (x, y, z) = (0.00, 0.00, 1.00), with an e of 0.10 C/m² in size and a stiffness at zero field of 17.9 GPa. The static permittivity along that normal is 9.1.", "In a film that its substrate holds in the plane, the transverse coefficient e₃₁,f, which is the charge on its faces for a stretch in the plane, is up to 0.10 C/m² in size, with the film's normal along a. With that normal, e₃₁,f is −0.10 C/m² for a stretch along (x, y, z) = (0.00, 0.71, 0.71), against +0.10 for one across that. Of the −0.10, +0.22 comes from the electrons with the atoms held, and −0.32 from the atoms' shifts. The harvesting figure e₃₁,f²/ε is up to 0.13 GPa, with the normal along a, where the film's relative permittivity is 9.1.", "In size, the largest longitudinal d is 2.4 pC/N, along (x, y, z) = (0.58, 0.58, 0.58). The largest voltage coefficient g of a plate with electrodes on its faces, which is d over the free crystal's permittivity, both along its normal, is 30.9 mV m/N, along (x, y, z) = (0.57, 0.57, 0.60). The largest shear coefficient of any cut is 5.8 pC/N in size, with the field along a, and the shear in the plane normal to the field. The crystal isn't polar, so an equal pressure on all sides gives no polarisation.", "The electrons' and the atoms' parts largely cancel, so e and the figures that follow from it are rough."]}, "run_times": {"this_property": ["r²SCAN DFPT Γ-point phonons, permittivity and Born charges with their ground state (28 atoms, 75 k-points, further k-points of its own for the field's response): 73 s on 16 vCPUs (AMD EPYC).", "r²SCAN single point with Berry-phase polarisation, 5 runs (28 atoms, 3×3×3 k-mesh): 24 to 31 s each on 4 vCPUs (Intel Xeon), summing to 2.4 min.", "Together these used 29 vCPU-minutes."]}}